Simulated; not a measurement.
{"formula": "Mg6ZrS8", "space_group": "Fm-3m", "property": "lattice thermal conductivity", "of": {"temperature_K": 300}, "method": {"name": "the phonons' Boltzmann equation with three-phonon, four-phonon and isotope scattering, and wave-like tunnelling between branches, on forces from r²SCAN", "program": "The DFT code, phono3py 4.13 and FourPhonon 1.3, with our own scripts for the force constants", "known_error": "In our test of r²SCAN near 300 K on 44 crystals that are bonded in three dimensions, it lay typically 13% above single crystals' measured values and 50% above polycrystals', and one in ten was off by a factor of 2."}, "notes": ["The crystal is taken as perfectly ordered, and any mixing of its elements on one kind of site, as in a solid solution, would usually lower the conductivity, and greatly if their masses differ widely.", "The conductivity is a mean over directions, for the perfect lattice as it is at 0 K, whether or not that survives to this temperature.", "The force constants were fitted to the forces in 42 randomly displaced supercells, with Born charges found by perturbation theory with r²SCAN.", "The strongest bonds set the cubic forces' share, which says little of a loosely held atom.", "The carriers' medians are weighted by the heat that each mode carries, and that of the free path needn't be the product of the other two. These medians follow whichever modes still carry the heat, so more scattering can raise them.", "Branches are counted from the lowest at each wavevector.", "The phonons' mesh has 729 wavevectors, and a listed mode's share of the heat is that of all its equivalent wavevectors together. The modes nearest Γ also stand for the longer waves that the mesh misses, so their shares, and those of the lowest frequencies, depend on the mesh.", "Tunnelling between branches is in the conductivity, and is left out of the shares of the heat and of the medians.", "An element's sites are numbered in the order in which the structure lists them.", "Wavevectors q are in the reciprocal axes of the conventional cell.", "The remaining notes are on the crystal's structure and ground state.", "The gap in r²SCAN is typically 20 to 30% too narrow, by our tests."], "structure": {"cell": {"a": 10.441}, "sites": [["Mg", "24d", 0, 0.25, 0.25], ["Zr", "4a", 0, 0, 0], ["S", "8c", 0.25, 0.25, 0.25], ["S", "24e", 0.2457, 0, 0]], "relaxed_in": "r²SCAN", "starting_structure": "a calculated one, made by putting other elements into a structure from the Materials Project or the Crystallography Open Database and relaxing it with the learned potential PET-OMat"}, "values": {"conductivity_W_per_m_K": 3.6, "isotopically_pure_conductivity_W_per_m_K": 3.6, "conductivity_in_100_nm_grains_W_per_m_K": 2.7, "frequency_below_which_heat_is_carried_in_100_nm_grains_cm-1": {"50%": 94, "90%": 255}, "percent_of_heat_by_the_lowest_three_branches_in_100_nm_grains": 51, "lattice_thermal_diffusivity_mm2_per_s": 1.8, "isochoric_heat_capacity_MJ_per_m3_K": 1.97, "heat_carriers": {"median_free_path_nm": 20, "median_speed_km_per_s": 3.3, "median_lifetime_ps": 5.2, "percent_of_heat_capacity_that_carries_half_the_heat": 0.69}, "frequency_below_which_heat_is_carried_cm-1": {"50%": 66, "90%": 232}, "percent_of_heat_by_frequency_cm-1": {"0 to 50": 39, "50 to 100": 25, "100 to 150": 10, "150 to 200": 10, "200 to 250": 8, "250 to 300": 4, "over 300": 4}, "percent_of_heat_by_branch": {"1": 15, "2": 27, "3": 23, "4": 1, "5": 3, "6": 1, "7 to 45": 30}, "modes_that_carry_the_most_heat": [{"branch": 3, "at": "q = (1/9, 1/9, 1/9)", "equivalent_wavevectors": 8, "frequency_cm-1": 41, "speed_km_per_s": 6.5, "lifetime_ps": 30, "percent_of_heat": 11.9}, {"branch": 2, "at": "q = (2/9, 0, 0)", "equivalent_wavevectors": 6, "frequency_cm-1": 28, "speed_km_per_s": 3.9, "lifetime_ps": 57, "percent_of_heat": 5.8}, {"branch": 1, "at": "q = (2/9, 0, 0)", "equivalent_wavevectors": 6, "frequency_cm-1": 28, "speed_km_per_s": 3.9, "lifetime_ps": 57, "percent_of_heat": 5.8}, {"branch": 2, "at": "q = (2/9, 2/9, 0)", "equivalent_wavevectors": 12, "frequency_cm-1": 40, "speed_km_per_s": 3.9, "lifetime_ps": 31, "percent_of_heat": 5.3}, {"branch": 2, "at": "q = (1/3, 1/9, 1/9)", "equivalent_wavevectors": 24, "frequency_cm-1": 45, "speed_km_per_s": 3.5, "lifetime_ps": 11, "percent_of_heat": 2.8}, {"branch": 3, "at": "q = (2/9, 2/9, 0)", "equivalent_wavevectors": 12, "frequency_cm-1": 64, "speed_km_per_s": 5.6, "lifetime_ps": 7.7, "percent_of_heat": 2.6}, {"branch": 3, "at": "q = (1/3, 1/9, 1/9)", "equivalent_wavevectors": 24, "frequency_cm-1": 72, "speed_km_per_s": 5.0, "lifetime_ps": 5.2, "percent_of_heat": 2.6}, {"branch": 2, "at": "q = (4/9, 2/9, 0)", "equivalent_wavevectors": 24, "frequency_cm-1": 61, "speed_km_per_s": 3.3, "lifetime_ps": 13, "percent_of_heat": 2.5}], "heat_capacity_weighted_anharmonic_linewidth_percent_of_frequency": 2.3, "cubic_forces_at_classical_thermal_displacements_percent_of_harmonic": 18, "four_phonon_percent_of_heat_carrying_phonons_scattering": 9, "tunnelling_percent_of_conductivity": 15}, "ground_state": {"method": "r²SCAN", "program": "dft", "energy_above_hull_meV_per_atom": 17, "magnetic_order": "none"}, "notes_on_the_results": {"notes": ["The conductivity would be 10% higher without four-phonon scattering, and unchanged in the relaxation-time approximation.", "Our own correction for the longest sound waves, which phono3py's mesh samples poorly, gives 12% of the conductivity.", "The grains' walls are taken to scatter every phonon. The conductivity in grains includes 0.54 W/(m K) of tunnelling, which was calculated again with the walls' scattering added to the modes' widths.", "Tunnelling isn't calculated again for the mean values without four-phonon scattering and with one isotope of each element, but is held at 0.54 W/(m K).", "By the fitted force constants, the lowest optical mode at Γ is 99 cm⁻¹, with 56% of its kinetic energy on Zr, 27% on Mg and 17% on S (10% on S2); and the lowest mode of the waves that double the cell, at L, is 72 cm⁻¹, moving the atoms mostly across the wavevector, with 57% of its kinetic energy on Zr and 34% on S (31% on S2). A mode can be low because its atoms are heavy, so these shares needn't show which atom is held most loosely.", "A separate calculation of its harmonic spectrum, by frozen waves, found no imaginary mode at its own wavevectors."]}, "run_times": {"this_property": ["Drawing of randomly displaced supercells: 1 s on 4 vCPUs (AMD EPYC).", "r²SCAN single point, 46 runs: from 8 s (45 atoms, 9 k-points) to 23 s (75 atoms, 12 k-points) on 16 vCPUs (AMD EPYC), summing to 9.8 min.", "r²SCAN DFPT permittivity and Born charges with their ground state (15 atoms, 4×4×4 k-mesh, further k-points of its own for the field's response): 9 s on 16 vCPUs (AMD EPYC).", "phono3py and FourPhonon, phonon Boltzmann transport with three-phonon scattering and randomly sampled four-phonon processes, after a fit of force constants to given forces (15 atoms, 729 three-phonon q-points): 3.5 min on 16 vCPUs (Intel Xeon).", "Together these used 3.6 vCPU-hours."]}}